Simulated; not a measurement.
{"formula": "K2PbZrS4", "space_group": "P2/m", "property": "relaxed structure and formation energy", "method": {"name": "r²SCAN+rVV10", "program": "dft"}, "notes": ["A learned potential took the relaxation's first steps, and DFT finished it. No distortion of lower symmetry was looked for, except any that an order of spins or orbitals brings, so the crystal may be unstable against one.", "The values with spin–orbit coupling rest on a further run, with no atom moved. All the others leave it out. In our tests on four compounds of Pb, formation energies lay 0.12 eV per atom below measured enthalpies on average without the coupling, and 0.03 below with it.", "The hull is built from a list of measured and predicted phases of these elements, in the same method. Most of those were relaxed by a learned potential and then loosely by DFT, which in a few left the potential's cell as it was.", "In our tests the cohesive energies of 22 transition metals missed by 0.4 eV per atom on average, and a compound carries its elements' errors in proportion.", "Without spin–orbit coupling, which lowers free atoms of Tl, Pb, Bi and Po, the cohesive energy is too high.", "A label such as K1 counts that element's sites, in the structure's order.", "The formation energy is relative to bcc K, fcc Pb, ω-Zr (lower in r²SCAN+rVV10 than its usual form) and orthorhombic S₈.", "Our list of phases has no other structure of this formula, so none was compared."], "caution": "Some of these results are doubtful; see the notes after them.", "structure": {"cell": {"a": 7.171, "b": 3.955, "c": 7.509, "beta": 106.9}, "sites": [["K", "1a", 0, 0, 0], ["K", "1e", 0.5, 0.5, 0], ["Pb", "1f", 0, 0.5, 0.5], ["Zr", "1g", 0.5, 0, 0.5], ["S", "2m", 0.2724, 0, 0.7068], ["S", "2n", 0.2933, 0.5, 0.302]], "relaxed_in": "r²SCAN+rVV10", "before_relaxation": {"source": "a calculated one from the Alexandria database", "space_group": "P2/m", "cell": {"a": 7.237, "b": 4, "c": 7.616, "beta": 106.98}, "sites": [["K", "1a", 0, 0, 0], ["K", "1e", 0.5, 0.5, 0], ["Pb", "1f", 0, 0.5, 0.5], ["Zr", "1g", 0.5, 0, 0.5], ["S", "2m", 0.2728, 0, 0.7045], ["S", "2n", 0.2944, 0.5, 0.3039]]}}, "values": {"formation_energy_eV_per_atom": -1.466, "energy_above_hull_meV_per_atom": 7, "cohesive_energy_eV_per_atom": 4.37, "band_gap_eV": 0.69, "gap_is_direct": false, "least_direct_gap_eV": 0.88, "density_g_per_cm3": 4.11, "volume_Å3_per_atom": 25.47, "magnetic_order": "none", "formation_energy_with_spin_orbit_eV_per_atom": -1.435, "band_gap_with_spin_orbit_eV": 0.66, "least_direct_gap_with_spin_orbit_eV": 0.85, "dimensions_of_bonding": 3, "is_polar": false, "nearest_neighbours_Å": {"Zr–S": 2.56, "Pb–S": 2.89, "K–S": 3.05}, "neighbours": {"K1": "6 S (4 at 3.27 and 2 at 3.34 Å) [KS₆ octahedron, angles 74 to 106°]", "K2": "6 S at 3.05 Å [KS₆ octahedron, angles 75 to 105°]", "Pb": "6 S (4 at 2.89 and 2 at 2.91 Å) [PbS₆ octahedron, angles 78 to 102°]", "Zr": "6 S (2 at 2.56 and 4 at 2.65 Å) [ZrS₆ octahedron, angles 84 to 96°]", "S1": "1 Zr at 2.56 Å, 2 Pb at 2.89 Å and 3 K (2 at 3.05 and 1 at 3.34 Å)", "S2": "2 Zr at 2.65 Å, 1 Pb at 2.91 Å and 3 K (1 at 3.05 and 2 at 3.27 Å)"}, "shortest_distances_of_other_pairs_Å": {"K–K": 3.96, "Pb–Pb": 3.96, "Zr–Zr": 3.96}, "lowest_mixture_of_other_formulas": [{"formula": "K2ZrS3", "space_group": "C2/m", "share_of_atoms": 0.75, "formation_energy_eV_per_atom": -1.74, "structure_is_by_analogy": true}, {"formula": "PbS", "space_group": "Fm-3m", "share_of_atoms": 0.25, "formation_energy_eV_per_atom": -0.671, "structure_is_from": "the Materials Project"}], "energy_above_that_mixture_meV_per_atom": 7}, "notes_on_the_results": {"notes": ["With a gap as narrow as this crystal's, r²SCAN+rVV10 can put the wrong valley lowest, as it does in Ge.", "Through its 6 S, Pb shares edges with 2 Pb and 4 Zr. Through its 6 S, Zr shares edges with 4 Pb and 2 Zr. That count leaves out K.", "No moments survive from a start with parallel spins.", "The band gap is indirect, from the zone-boundary point k = (0.5, 0, 0) to Γ. The least direct gap lies at the zone-boundary point k = (0.5, 0, 0). Here k is in the reciprocal axes of the conventional cell.", "Spin–orbit coupling narrows the gap in r²SCAN+rVV10 little, if at all. In our tests on such compounds of Pb, Bi or Po, that gap was typically 20 to 30% narrower than HSE06's, which may itself be too wide."], "on_the_method": {"known_error": "On compounds with a large volume per atom in our tests, it missed measured formation enthalpies by 0.06 eV per atom and volumes by 1.7% on average. Its competing phases and elements may have used any of our builds. Put on one zero, their energies agreed within 0.13 meV per atom in nine of ten, but about one magnetic run in fifty ended in another state."}}, "run_times": {"relaxation_and_ground_state": ["The learned potential PET-MAD, first guess at the structure, which DFT may not use (8 atoms): 11 s on 4 vCPUs (Intel Xeon).", "r²SCAN+rVV10 single point, 3 runs (8 atoms): from 7 s (60 k-points) to 10 s (200 k-points) on 4 vCPUs (Intel Xeon), summing to 27 s.", "r²SCAN+rVV10 single point (8 atoms, 256 k-points): 3 s on 16 vCPUs (AMD EPYC).", "r²SCAN+rVV10 relaxation (8 atoms, 100 k-points, 6 steps): 23 s on 16 vCPUs (Intel Xeon).", "r²SCAN+rVV10 single point with band energies (8 atoms, 120 k-points, bands at 184 k-points): 11 s on 16 vCPUs (Intel Xeon).", "r²SCAN+rVV10 single point with band energies (8 atoms, 120 k-points, bands at 26 k-points): 27 s on 4 vCPUs (Intel Xeon).", "r²SCAN+rVV10+SOC single point with band energies (8 atoms, 60 k-points, bands at 12 k-points): 8 s on 16 vCPUs (Intel Xeon).", "Together these used 16 vCPU-minutes."]}}